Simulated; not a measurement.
{"formula": "Ba4AgZn3", "space_group": "Pmm2", "property": "surface energy and work function", "of": {"face": "(0 0 1)", "terminations": ["Ba, with Zn at 1.14 Å, Zn at 2.20 Å, Ba at 3.36 Å, Ba at 5.79 Å and Zn at 6.90 Å beneath it as cut", "Ba, with Ag at 1.11 Å beneath it as cut"]}, "method": {"name": "r²SCAN on a slab", "program": "dft", "known_error": "In our r²SCAN tests, work functions were 0.2 eV too low on average and up to 0.7 (37 faces of 16 crystals), and five elements' mean surface energies within 21% of measurement; compounds' are untested."}, "notes": ["The surface stress is rough: in our test on one face of a metal, it went from 0.8 to 1.9 N/m with the mesh and the thickness.", "The cut breaks 16.5 Ba–Ba (4.26 Å), 4.1 Ba–Ag (3.55 Å) and 4.1 Ba–Zn (3.58 Å) bonds per nm², for the two new faces together.", "The slab's two sides differ, so its energy and stress are their means, and any pair of numbers is in the order of the terminations.", "The slab is bare and stoichiometric. A learned potential (PET-OMat) chose its cut and starting positions, from which r²SCAN relaxed it, with its middle held. A reconstruction may have been missed, and no other thickness was tried."], "caution": "Some of these results are doubtful; see the notes after them.", "values": {"mean_surface_energy_J_per_m2": 0.31, "work_function_eV": [1.97, 2.1], "mean_tensile_surface_stress_averaged_over_directions_N_per_m": 0.6, "outer_atoms_move_out_from_slab_middle_A": [{"Ba": 0.03}, {"Ba": -0.01}]}, "structure": {"cell": {"a": 5.115, "b": 4.745, "c": 11.698}, "sites": [["Ba", "1a", 0, 0, 0], ["Ba", "1b", 0, 0.5, 0.287], ["Ba", "1c", 0.5, 0, 0.4949], ["Ba", "1d", 0.5, 0.5, 0.7912], ["Ag", "1a", 0, 0, 0.6966], ["Zn", "1b", 0, 0.5, 0.5898], ["Zn", "1c", 0.5, 0, 0.1877], ["Zn", "1d", 0.5, 0.5, 0.0975]], "relaxed_in": "r²SCAN", "starting_structure": "a calculated one from the Alexandria database", "slab": {"atoms": 8, "thickness_A": 11.7, "surface_cell": {"a": 4.75, "b": 5.11, "gamma": 90.0}}}, "ground_state": {"method": "r²SCAN", "program": "dft", "energy_above_hull_meV_per_atom": 21, "magnetic_order": "none"}, "notes_on_the_results": {"notes": ["Those differ slightly, which adds to the error of any difference between the runs, and can by itself fail a check.", "The atoms of so soft a crystal can stay where the learned potential left them, with forces under the limit, so the outer atoms' moves are unsure.", "Another cut of this face gives 0.31 J/m², as the mean of its two sides."]}, "run_times": {"this_property": ["The learned potential PET-OMat, first guess at the structure, which DFT may not use (8 atoms): 8 s on 4 vCPUs (AMD EPYC).", "The learned potential PET-OMat, screening and relaxations of candidate slabs, 3 runs (at most 112 atoms): from 24 s (1 face) to 3.5 min (12 faces) on 16 vCPUs (AMD EPYC), summing to 4.3 min.", "r²SCAN relaxation in a fixed cell, 2 runs (8 atoms, 64 k-points, cell with vacuum, 4 steps): 51 to 68 s each on 16 vCPUs (Intel Xeon).", "r²SCAN single point, 2 runs (8 atoms, 132 k-points, cell with vacuum): 50 to 51 s each on 4 vCPUs (Intel Xeon).", "r²SCAN single point, 5 runs: from 12 s (8 atoms, 792 k-points) to 82 s (24 atoms, 55 k-points, cell with vacuum) on 16 vCPUs, summing to 3.6 min.", "r²SCAN relaxation in a fixed cell, 2 runs (24 atoms, 32 k-points, cell with vacuum): 51 s (4 steps) and 1.8 min (5 steps) on 16 vCPUs.", "Together these used 3.5 vCPU-hours.", "These runs were for 4 cuts of its faces together."]}}